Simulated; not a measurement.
{"formula": "C2H7NO3S", "space_group": "P2_1/c", "property": "Bader charges", "method": {"name": "r²SCAN+rVV10, with Bader's analysis of the density", "program": "our DFT code", "known_error": "In our tests on over 100 crystals, our DFT code's and VASP's mean charges of an element differed by 0.01 e in the median, and by about 0.3 e at most, in perchlorates, where our DFT code's match a calculation with all the electrons."}, "notes": ["Sites are numbered by element in the order of the structure's list, and are given only where an element's atoms differ by 0.05 e or more.", "A Bader charge is not an oxidation state: in a salt it's usually smaller, and in an alloy it also counts how the atoms share the space.", "Our own script averages the atoms' charges, and gives any maximum of the density on a bond between two like atoms of a non-metal or metalloid to those atoms.", "The remaining notes are on the crystal's structure and ground state.", "In a crystal of molecules, the gap in r²SCAN+rVV10 was typically 35 to 45% narrower than by G₀W₀ in our tests."], "values": {"mean_charges_e": {"C": 0.07, "H": 0.27, "O": -1.42, "N": -1.14, "S": 3.37}, "charges_of_unlike_sites_e": {"C1": -0.17, "C2": 0.32, "H1": 0.1, "H2": 0.51, "H3": 0.1, "H4": 0.08, "H5": 0.52, "H6": 0.5, "H7": 0.08}, "mean_basin_volumes_Å3": {"C": 8.4, "H": 4.3, "O": 16.7, "N": 12.1, "S": 5.1}}, "structure": {"cell": {"a": 5.285, "b": 11.626, "c": 7.438, "beta": 93.74}, "sites": [["C", "4e", 0.1628, 0.0541, 0.3103], ["C", "4e", 0.2959, 0.5614, 0.8246], ["H", "4e", 0.0391, 0.5455, 0.2299], ["H", "4e", 0.0372, 0.6417, 0.6425], ["H", "4e", 0.1838, 0.101, 0.4377], ["H", "4e", 0.2399, 0.6083, 0.9426], ["H", "4e", 0.3071, 0.7162, 0.6912], ["H", "4e", 0.3042, 0.6017, 0.5526], ["H", "4e", 0.5015, 0.5516, 0.8342], ["O", "4e", 0.1504, 0.2477, 0.6441], ["O", "4e", 0.2697, 0.0827, 0.9762], ["O", "4e", 0.4365, 0.6596, 0.2903], ["N", "4e", 0.2309, 0.6352, 0.6656], ["S", "4e", 0.2946, 0.1455, 0.1477]], "relaxed_in": "r²SCAN+rVV10", "starting_structure": "a measured one from the Crystallography Open Database"}, "ground_state": {"method": "r²SCAN+rVV10", "program": "our DFT code", "energy_above_hull_meV_per_atom": 105, "magnetic_order": "none"}, "notes_on_the_results": {"notes": ["The remaining notes are on the crystal's structure and ground state.", "Its volume ends 6% smaller and its cell's c ends 6% shorter than in the measured structure from which it began. The calculation leaves out thermal and zero-point expansion."]}, "run_times": {"this_property": ["Our DFT code, r²SCAN+rVV10 single point with Bader charges (56 atoms, 84 k-points): 20 s on 16 vCPUs (AMD EPYC)."]}}